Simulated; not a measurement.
{"formula": "Cr2IrC", "space_group": "R3m", "property": "Mössbauer parameters", "of": {"nucleus": "193Ir"}, "method": {"name": "r²SCAN", "program": "dft", "known_error": "These runs use the DFT code's usual PAW data, as the ground state did."}, "notes": ["The hyperfine field rests on the calculated magnetic order, leaves out its orbital and dipolar parts, which can be as large, and isn't given as a value. It has hardly been tested at this nucleus, and may be several times off.", "Spin–orbit coupling is left out, which can move the gradients at and beside Ir. In our tests it moved some heavy elements' by next to nothing, and Bi's in Bi₂Se₃ by over half.", "The gradients are those of the magnetic state, whose order, uneven filling of the orbitals or slight distortion can give a site a gradient or an asymmetry that the structure's symmetry forbids.", "The remaining notes are on the crystal's structure and ground state.", "r²SCAN puts the magnetic metals Cr, Fe and Co too low in energy beside many of their compounds, so one that has been made can seem unstable, most of all where that element is among its competing phases.", "r²SCAN can give a metal moments that are too large, or that the real one lacks, and can choose the wrong order."], "caution": "The crystal's structure or ground state is in some doubt; see the notes after the results.", "structure": {"cell": {"a": 2.774, "c": 19.538}, "sites": [["Cr", "3a", 0, 0, 0], ["Cr", "3a", 0, 0, 0.2169], ["Ir", "3a", 0, 0, 0.4434], ["C", "3a", 0, 0, 0.6056]], "relaxed_in": "r²SCAN", "starting_structure": "a calculated one from the Alexandria database"}, "values": {"sites": {"Ir": {"isomer_shift_mm_per_s": 0.63, "quadrupole_splitting_mm_per_s": -1.32, "Vzz_1e21_V_per_m2": -8.56, "asymmetry": 0.01, "Vzz_axis": "along c", "contact_hyperfine_field_T": null}}}, "ground_state": {"method": "r²SCAN", "program": "dft", "energy_above_hull_meV_per_atom": 57, "magnetic_order": "antiferromagnetic"}, "notes_on_the_results": {"notes": ["The parameters are for atoms at rest. Velocities are for the γ ray of 73 keV. The splitting has the sign of eQVzz, for the ground level's tabulated quadrupole moment Q of +751 mb (Stone, IAEA, INDC(NDS)-0833, 2021).", "At Ir the calculation gives a contact hyperfine field of size 14.4 T.", "By Löwdin's projections in the DFT code, Ir's d orbitals hold 7.86 electrons, and dxy + dx²−y² − (dxz + dyz)/2 − dz² is −0.10, with z along the axis of Vzz. These counts move charge from anions to cations, so they compare only between sites with like neighbours, and to about 0.03 electron. A positive imbalance makes Vzz more positive, but uneven p orbitals, which aren't counted, often outweigh it.", "The isomer shift is against Ir metal, from the density at the nucleus by a straight line that is fitted to the measured shifts of 7 sites. So few sites make the known error itself unsure, and five of them are complex ions, which we calculated in salts of our own choice.", "The remaining notes are on the crystal's structure and ground state.", "In its magnetic order, a distortion shifts atoms by up to 0.02 Å, which is averaged out in the structure that is given."]}, "run_times": {"this_property": ["r²SCAN single point with electric field gradients (8 atoms, 4,320 k-points, spin-polarised): 2.2 min on 16 vCPUs (Intel Xeon).", "r²SCAN single point with electric field gradients on a coarser k-mesh as a check (8 atoms, 2,080 k-points, spin-polarised): 3.6 min on 16 vCPUs (Intel Xeon).", "r²SCAN single point (8 atoms, 3,136 k-points, spin-polarised): 2.4 min on 16 vCPUs (AMD EPYC).", "Together these used 2.2 vCPU-hours."]}}